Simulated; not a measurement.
{"series": "Guests as interstitials at the Σ19 (331)[1-10] symmetric tilt boundary of Si (diamond)", "what_changes": "the guest or its charge", "about": "These values are gathered from the members' own records, and the series may have further members that aren't given here. A pair of members is compared in the methods that have both. The methods disagree on it if two put it in opposite orders, each by more than any stated margin, and it's otherwise too close to tell if one is within that margin. Signs are counted likewise. A percentage is null where the mean size is within the margin. Agreement between methods doesn't show that they're right.", "quantities": [{"quantity": "segregation energy, in eV: the guest's lowest form at the boundary less its lowest in the bulk, so negative where it's bound", "methods_and_checks": ["r²SCAN relaxations, from a learned potential's search, with the other methods as single points on those structures, scaled to their own lattices. They're at 0 K, with one guest in a small periodic cell. DD-PBE0 is the dielectric-dependent hybrid, with 8.5% of exact exchange, from r²SCAN's ε∞ of the crystal. A guest is kept to its named sort of site, in the bulk too, though it may prefer another. In our tests on 11 cases in semiconductors, twice the area moved the lowest segregation energy by 0.02 eV on average (5% of the mean size, and at most 0.15 eV). Harder searches on other potentials found a form over 0.05 eV lower, in the bulk or at the boundary, in none of 20 random cases. Too few measurements could be compared to pass or fail our segregation energies in semiconductors. The mean error of r²SCAN was 0.62 eV for 3 enthalpies in polycrystalline Si (52% of their size, with all of ours too weakly bound). The median of three of our higher-energy boundaries stood for a polycrystal."], "members": [{"member": "Cu as an interstitial, at charge 0", "note": "In DD-PBE0, in the perfect crystal and at the boundary, the program questioned a state or an energy (uneven_filling).", "r²SCAN": -0.32, "HSE06": -0.41, "DD-PBE0": -0.36, "PBEsol": -0.23}, {"member": "Cu as an interstitial, at charge +1", "r²SCAN": -0.22, "HSE06": -0.29, "DD-PBE0": -0.24, "PBEsol": -0.15}, {"member": "As as an interstitial, at charge 0", "r²SCAN": -2.0, "HSE06": -1.99, "DD-PBE0": -1.83, "PBEsol": -1.59}], "agreement": {"margin": 0.05, "all methods": {"on_each_member's_sign": {"agree": 3, "disagree": 0}, "on_each_pair's_order": {"agree": 3, "disagree": 0}}, "HSE06 against r²SCAN": {"on_each_member's_sign": {"agree": 3, "disagree": 0}, "on_each_pair's_order": {"agree": 3, "disagree": 0}, "mean_difference": -0.05, "mean_absolute_difference_as_percent_of_the_mean_size": 6.7, "mean_absolute_difference_in_changes_between_members_as_percent_of_their_mean_size": 5.6}, "DD-PBE0 against r²SCAN": {"on_each_member's_sign": {"agree": 3, "disagree": 0}, "on_each_pair's_order": {"agree": 3, "disagree": 0}, "mean_difference": 0.0367, "mean_absolute_difference_as_percent_of_the_mean_size": 9.1, "mean_absolute_difference_in_changes_between_members_as_percent_of_their_mean_size": 11.8}, "PBEsol against r²SCAN": {"on_each_member's_sign": {"agree": 3, "disagree": 0}, "on_each_pair's_order": {"agree": 3, "disagree": 0}, "mean_difference": 0.19, "mean_absolute_difference_as_percent_of_the_mean_size": 22.4, "mean_absolute_difference_in_changes_between_members_as_percent_of_their_mean_size": 19.1}}}]}